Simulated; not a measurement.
{"formula": "MgZnS2", "space_group": "Pmc2_1", "property": "spin–orbit splittings at the band edges", "method": {"name": "r²SCAN with spin–orbit coupling", "program": "dft", "known_error": "In our tests on 11 semiconductors with no atom heavier than tellurium, r²SCAN's split-off energies were typically 5% under the measured ones (in Carrier and Wei, arXiv:cond-mat/0403409), while its gaps are usually too narrow, and its spin splittings have had only one test against measurement (Sakano et al., arXiv:1205.3005)."}, "notes": ["The bands, and so the gap, were made self-consistent with spin–orbit coupling, with no atom moved.", "The remaining notes are on the crystal's structure and ground state.", "The gap in r²SCAN is typically 20 to 30% too narrow, by our tests."], "values": {"r²SCAN_gap_without_the_coupling_eV": 3.31, "r²SCAN_gap_with_the_coupling_eV": 3.29, "valence_top_at": "Γ", "conduction_bottom_at": "Γ", "valence_split_off_energy_eV": 0.067, "valence_spin_splitting_meV": 0, "conduction_spin_splitting_meV": 0, "conduction_spin_splitting_coefficient_α_eV_Å": "under 0.05"}, "structure": {"cell": {"a": 3.906, "b": 6.795, "c": 6.368}, "sites": [["Mg", "2a", 0, 0.1708, 0], ["Zn", "2b", 0.5, 0.336, 0.5], ["S", "2a", 0, 0.1737, 0.3853], ["S", "2b", 0.5, 0.3434, 0.8679]], "relaxed_in": "r²SCAN", "starting_structure": "a calculated one from the Alexandria database"}, "ground_state": {"method": "r²SCAN", "program": "dft", "energy_above_hull_meV_per_atom": 26, "magnetic_order": "none"}, "notes_on_the_results": {"notes": ["Without the coupling, the valence edge at Γ has three levels within 5.5 meV. With it, the second pair of levels there lies 2.5 meV lower than the first, and the third 68 meV lower. That fits one threefold level which the crystal field has split, with a split-off energy of 67 meV, though the levels' orbitals weren't examined.", "Without the coupling, the conduction edge isn't a threefold level that lies clear of the other bands, so it gets no split-off energy.", "Spins at the valence edge: the band's two branches lie within 1 meV of each other. At Γ the level is fourfold, or nearly, so no one linear coefficient describes it. In the directions that were tried, a step of 0.004 Å⁻¹ parts the two levels nearest the gap as an α of up to 0.06 eV Å would, which doesn't count.", "Spins at the conduction edge: the band's two branches lie within 1 meV of each other. Near Γ they have no splitting that is linear in k, or one with a coefficient under 0.05 eV Å."]}, "run_times": {"this_property": ["r²SCAN+SOC single point with band energies (8 atoms, 54 k-points, with a search for the band edges over many further k-points): 18 s on 16 vCPUs (AMD EPYC)."]}}